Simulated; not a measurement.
{"formula": "CeIBrF", "space_group": "R3m", "property": "refractive index and optical absorption", "method": {"name": "r²SCAN+rVV10 by independent particles, moved to HSE06's gap, without excitons, local fields, phonons or spin–orbit coupling", "program": "dft", "known_error": "We have no test on magnets, and in our tests on 54 other crystals with direct gaps over 1.2 eV, it missed the refractive index measured below the gap by 3% on average."}, "notes": ["Spin–orbit coupling, which is left out, splits a partly filled f shell, and may change the gap and this spectrum markedly.", "The onsets share the error of HSE06's gap. We have no test on such magnets, and in our tests on 44 magnetic insulators of 3d metals HSE06 missed the measured gap by 0.7 eV on average.", "The remaining notes are on the crystal's structure and ground state.", "r²SCAN leaves the 4f electron of trivalent Ce at the Fermi level, which can make an insulator a metal. A partly filled 4f shell has several states in r²SCAN, and a calculation can end in one that is up to 0.1 eV per atom above the lowest.", "r²SCAN+rVV10 can choose the wrong magnetic order, or give one to a crystal that really has none."], "caution": "Some of these results are doubtful; see the notes after them.", "structure": {"cell": {"a": 4.201, "c": 22.282}, "sites": [["Ce", "3a", 0, 0, 0], ["I", "3a", 0, 0, 0.233], ["Br", "3a", 0, 0, 0.4197], ["F", "3a", 0, 0, 0.6669]], "relaxed_in": "r²SCAN+rVV10", "starting_structure": "a calculated one from the Alexandria database"}, "values": {"refractive_index_at_long_wavelengths": 1.86, "electronic_permittivity": 3.47, "refractive_index_at_589_nm": 1.89, "refractive_index_at_589_nm_by_polarisation": {"across c": 1.89, "along c": 1.91}, "birefringence_at_long_wavelengths": 0.019, "birefringence_at_589_nm": 0.021, "abbe_number": 41, "onset_of_direct_absorption_at_1_per_μm_eV": 3.96, "onset_above_band_gap_eV": 0.04, "onset_of_direct_absorption_at_10_per_μm_eV": 5.8, "direct_absorption_at_589_nm_per_μm": 0, "efficiency_of_an_ideal_solar_cell_0.5_μm_thick_by_direct_absorption_percent": 0.0}, "ground_state": {"method": "r²SCAN+rVV10", "program": "dft", "energy_above_hull_meV_per_atom": 0, "magnetic_order": "antiferromagnetic", "kind_of_order_is_decided_in_this_method": false}, "notes_on_the_results": {"notes": ["Every transition is moved up by 2.91 eV, which makes the least direct gap 3.96 eV, as in HSE06. The band gap in HSE06 is 3.92 eV, and without phonons nothing is absorbed between the two.", "The transition across r²SCAN+rVV10's least direct gap is forbidden or nearly so: its Kane energy 2|p|²/m is under 0.01 eV. The first transition at that point whose mean Kane energy is 1 eV or more lies 2.79 eV higher.", "Some polarisation reaches 1 per μm at 3.96 eV, but from 4.03 to 4.58 eV none does, and only at 4.63 eV do they all. By axis, it is first reached at 3.96 eV across c and 4.59 eV along c. In between, the strongest absorption falls back to 0.00 per μm, at 4.19 eV.", "Up to 11 eV, the mean ε₂, smoothed by 0.1 eV, has peaks of 2.0 at 6.8 eV and 7.6 at 9.5 eV.", "The shift exceeds the gap that it corrects, so the strength of the absorption near the edge is uncertain. Where that absorption is strong, the index is uncertain too, even at long wavelengths. In a magnet one shift for all transitions is crude, and those within an ion's own shell, which colour many such crystals, are missing. Its magnetic order, with its orbitals, has less symmetry than the given structure, and so adds to any difference between polarisations. Domains, or warmth, would average that part out. Local fields would lower the index and the absorption most for light polarised perpendicular to its layers. In our tests on four layered semiconductors, that index less the one within the layers was 0.2 to 0.6 too high, so a large birefringence may be half the real one, and a small one many times too small or of the wrong sign. If p, d or f levels of I form a band edge, spin–orbit coupling mixes them, which can brighten a weak or forbidden transition, though not one that parity forbids, and can shrink the spread between polarisations. r²SCAN+rVV10 misplaces the f levels of Ce, so the transitions from or to them are unreliable.", "A weaker band lies below the main absorption, and the onset at 1 per μm may be either's.", "The remaining notes are on the crystal's structure and ground state.", "The magnetic order is undecided, since the states that were compared may fill their orbitals differently.", "Beside the open 4f shell of trivalent Ce, the gap in r²SCAN+rVV10 usually opens at the 4f levels, and one of this size was typically a third of HSE06's in our tests."]}, "run_times": {"this_property": ["HSE06 single point with band energies, with its SCF unconverged (16 atoms, 20 k-points, bands at 6 k-points, spin-polarised): 2.8 min on 16 vCPUs (Intel Xeon).", "HSE06 single point with band energies (16 atoms, 20 k-points, bands at 6 k-points, spin-polarised): 49 min on 16 vCPUs (Intel Xeon).", "r²SCAN+rVV10 single point with independent-particle optics, 2 runs (16 atoms, 108 k-points, spin-polarised): 7.5 min (1 k-point for the optics, 73 empty bands) and 37 min (129 empty bands, k·p interpolation between the k-points) on 16 vCPUs (Intel Xeon).", "Together these used 26 vCPU-hours."]}}